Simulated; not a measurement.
{"formula": "GaAlN2", "space_group": "I-42d", "property": "vacancy", "of": {"defect": "Ga vacancy", "charge": 0}, "method": {"name": "r²SCAN supercell, relaxed in a fixed cell", "program": "dft", "known_error": "In 25 pure metals the vacancy's energy was 0.3 eV from the measured one on average and up to 1.1 eV off, and five vacancies other than O's in compounds with a gap were 0.2 to 1.1 eV too low; no alloy or metallic compound was checked, and of magnetic compounds only two oxides, whose O vacancies were 0.3 and 0.9 eV too high."}, "notes": ["It is in a supercell of 96 atoms that repeats every 10.4 Å.", "In the compound the chemical potential of Ga is at most its element's, and wherever it is lower, the vacancy costs less by as much.", "Only the neutral defect was calculated, though in a crystal with a gap a charged one may cost less.", "The remaining notes are on the crystal's structure and ground state.", "The gap in r²SCAN is typically 20 to 30% too narrow, by our tests."], "caution": "Some of these results are doubtful; see the notes after them.", "structure": {"cell": {"a": 4.432, "c": 8.871}, "sites": [["Ga", "4a", 0, 0, 0], ["Al", "4b", 0, 0, 0.5], ["N", "8d", 0.2626, 0.25, 0.125]], "relaxed_in": "r²SCAN", "starting_structure": "a calculated one from the Alexandria database"}, "values": {"formation_energy_with_its_atom_put_in_its_element_eV": 7.43, "the_same_with_no_atom_moved_eV": 8.02, "element_as": "α-Ga (space group Cmce)", "change_of_net_moment_muB": 3.0}, "ground_state": {"method": "r²SCAN", "program": "dft", "energy_above_hull_meV_per_atom": 14, "magnetic_order": "none"}, "notes_on_the_results": {"notes": ["Relaxing moves the nearest atoms: 4 N by 0.19 Å outwards.", "The crystal's gap in r²SCAN is 3.43 eV, and the vacancy leaves 1.0 electrons in it, about 0.4 eV above the valence band, and 3.0 empty states in it, about 1.4 eV above the valence band.", "Many real oxides, nitrides and halides trap a hole on one or two anions beside a cation's vacancy, and a functional without exact exchange tends to spread it. So such a vacancy's empty levels may lie much deeper in the gap, and nothing here shows that it is a shallow acceptor.", "A learned potential (PET-OMat) gave DFT its first guess, and found no other low minimum by pushing the atoms around this vacancy. Three further starting structures for DFT had a new bond between two of the vacancy's anions, or one anion moved into the empty site. Those gave no clearly lower form. Also relaxed: the same site from a starting structure with an anion in the empty site, 2.64 eV higher (its largest move is N's 2.07 Å, its shortest new contact is N–N at 1.47 Å and its highest filled level lies about 1.0 eV above the valence band); the same site from a starting structure with bonded anions, 2.71 eV higher (its largest move is N's 1.01 Å, its shortest new contact is N–N at 1.39 Å and its highest filled level lies about 1.3 eV above the valence band).", "The remaining notes are on the crystal's structure and ground state.", "Another structure of this formula, one from the Materials Project in space group P3m1, lies 6 meV per atom below the crystal."]}, "run_times": {"this_property": ["The learned potential PET-OMat, relaxations of a supercell with a vacancy (95 atoms, 1 defect position): 52 s on 16 vCPUs (AMD EPYC).", "r²SCAN relaxation in a fixed cell, 9 runs (8 k-points): from 31 s (96 atoms, 4 steps) to 79 s (95 atoms, 11 steps) on 16 vCPUs (AMD EPYC), summing to 8.7 min.", "r²SCAN single point, 12 runs (95 atoms, spin-polarised): from 25 s (8 k-points) to 94 s (18 k-points) on 16 vCPUs (AMD EPYC), summing to 9.1 min.", "r²SCAN single point, 2 runs (8 atoms): 7 s (96 k-points) and 10 s (216 k-points) on 4 vCPUs (AMD EPYC).", "Together these used 5.0 vCPU-hours.", "Its runs, timed or not, include those on the perfect crystal, but not any shared ones behind its element's energy."]}}